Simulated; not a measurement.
{"series": "Core levels after adsorption of the hydrides of group 15 on Mo(110), with half a layer of O in threefold hollows (2×1)", "what_changes": "the element", "about": "These values are gathered from the members' own records, and the series may have further members that aren't given here. A pair of members is compared in the methods that have both. The methods disagree on it if two put it in opposite orders, each by more than any stated margin, and it's otherwise too close to tell if one is within that margin. Signs are counted likewise. A percentage is null where the mean size is within the margin. Agreement between methods doesn't show that they're right.", "quantities": [{"quantity": "shift of the named atom's line from the free molecule's, in eV", "methods_and_checks": ["Plane-wave PAW DFT in VASP 6.6.1, as the difference of total energies with and without a core hole, corrected on a surface for the hole's periodic images. Each functional takes the same structure, which r²SCAN+rVV10 in our DFT code relaxed, mostly from a learned potential's proposal. Each element's binding energies are tied to one measured line, so the functionals' agreement on their size shows little, and it's their changes between members that test them. The runs have a frozen core, and on our test molecules r²SCAN's 2p shifts of Al, Si, P and S were on average 6 to 7% larger than all-electron PySCF's, by up to 0.6 eV, and some metals' were off by as large a share or more. A small shift whose initial- and final-state parts nearly cancel can be off by a larger one. A member with unlike atoms of an element gives the sort that its note names. Unless the quantity names an element, that atom can be of another element from one member to the next, as the one that binds comes first. Outside metals each face has its own zero, its vacuum level, so a change of binding energy between faces includes that of their potentials, and spectra wouldn't show it as it stands. Members can differ in their site and coverage, and their own records have the known errors."], "members": [{"member": "NH3", "note": "1s of N in NH3, bonded to 3 H, and to Mo of the surface; counted from free NH3's N bonded to 3 H", "r²SCAN": -0.13, "RPBE": -0.33, "PBEsol": -0.15}, {"member": "PH3", "note": "2p3/2 of P in PH3, bonded to 3 H, and to Mo of the surface; counted from free PH3's P bonded to 3 H; its sort is unchecked against measurements", "r²SCAN": -1.18, "RPBE": -1.38, "PBEsol": -1.18}, {"member": "AsH3", "note": "3d5/2 of As in AsH3, bonded to 3 H, and to Mo of the surface; counted from free AsH3's As bonded to 3 H; its sort is unchecked against measurements", "r²SCAN": -1.23, "RPBE": -1.4, "PBEsol": -1.23}], "agreement": {"margin": 0.1, "all methods": {"on_each_member's_sign": {"agree": 3, "disagree": 0}, "on_each_pair's_order": {"agree": 2, "disagree": 0, "too_close_to_tell": 1}}, "RPBE against r²SCAN": {"on_each_member's_sign": {"agree": 3, "disagree": 0}, "on_each_pair's_order": {"agree": 2, "disagree": 0, "too_close_to_tell": 1}, "mean_difference": -0.19, "mean_absolute_difference_as_percent_of_the_mean_size": 22.4, "mean_absolute_difference_in_changes_between_members_as_percent_of_their_mean_size": 2.7}, "PBEsol against r²SCAN": {"on_each_member's_sign": {"agree": 3, "disagree": 0}, "on_each_pair's_order": {"agree": 2, "disagree": 0, "too_close_to_tell": 1}, "mean_difference": -0.00667, "mean_absolute_difference_as_percent_of_the_mean_size": 0.8, "mean_absolute_difference_in_changes_between_members_as_percent_of_their_mean_size": 1.8}}}, {"quantity": "shift from the substrate's own line, of a surface atom that the species has changed, in eV", "methods_and_checks": ["Plane-wave PAW DFT in VASP 6.6.1, as the difference of total energies with and without a core hole, corrected on a surface for the hole's periodic images. Each functional takes the same structure, which r²SCAN+rVV10 in our DFT code relaxed, mostly from a learned potential's proposal. Each element's binding energies are tied to one measured line, so the functionals' agreement on their size shows little, and it's their changes between members that test them. The runs have a frozen core, and on our test molecules r²SCAN's 2p shifts of Al, Si, P and S were on average 6 to 7% larger than all-electron PySCF's, by up to 0.6 eV, and some metals' were off by as large a share or more. A small shift whose initial- and final-state parts nearly cancel can be off by a larger one. A member with unlike atoms of an element gives the sort that its note names. Unless the quantity names an element, that atom can be of another element from one member to the next, as the one that binds comes first. Outside metals each face has its own zero, its vacuum level, so a change of binding energy between faces includes that of their potentials, and spectra wouldn't show it as it stands. Members can differ in their site and coverage, and their own records have the known errors."], "members": [{"member": "NH3", "note": "3d5/2 of surface Mo bonded to O and 10 Mo, and to N of the species", "r²SCAN": 0.24, "RPBE": 0.18, "PBEsol": 0.19}, {"member": "PH3", "note": "3d5/2 of surface Mo bonded to O and 10 Mo, and to P of the species; its sort is unchecked against measurements", "r²SCAN": 0.02, "RPBE": 0.0, "PBEsol": -0.01}, {"member": "AsH3", "note": "3d5/2 of surface Mo bonded to O and 10 Mo, and to As of the species; its sort is unchecked against measurements", "r²SCAN": 0.07, "RPBE": 0.04, "PBEsol": 0.04}], "agreement": {"margin": 0.1, "all methods": {"on_each_member's_sign": {"agree": 1, "disagree": 0, "too_close_to_tell": 2}, "on_each_pair's_order": {"agree": 2, "disagree": 0, "too_close_to_tell": 1}}, "RPBE against r²SCAN": {"on_each_member's_sign": {"agree": 1, "disagree": 0, "too_close_to_tell": 2}, "on_each_pair's_order": {"agree": 2, "disagree": 0, "too_close_to_tell": 1}, "mean_difference": -0.0367, "mean_absolute_difference_as_percent_of_the_mean_size": 33.3, "mean_absolute_difference_in_changes_between_members_as_percent_of_their_mean_size": 18.2}, "PBEsol against r²SCAN": {"on_each_member's_sign": {"agree": 1, "disagree": 0, "too_close_to_tell": 2}, "on_each_pair's_order": {"agree": 2, "disagree": 0, "too_close_to_tell": 1}, "mean_difference": -0.0367, "mean_absolute_difference_as_percent_of_the_mean_size": 33.3, "mean_absolute_difference_in_changes_between_members_as_percent_of_their_mean_size": 9.1}}}]}